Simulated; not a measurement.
{"formula": "Co3Ga2Al2", "space_group": "R-3m", "property": "altermagnetism and spin splitting", "method": {"name": "r²SCAN", "program": "dft", "known_error": "Its classing of a given order agreed with a second analysis for all 137 antiferromagnets in our tests, so it is as sure as the calculated order and structure."}, "notes": ["The remaining notes are on the crystal's structure and ground state.", "r²SCAN puts the magnetic metals Cr, Fe and Co too low in energy beside many of their compounds, so one that has been made can seem unstable, most of all where that element is among its competing phases.", "r²SCAN can give a metal moments that are too large, or that the real one lacks, and can choose the wrong order."], "caution": "The crystal's structure or ground state is in some doubt; see the notes after the results.", "structure": {"cell": {"a": 4.015, "c": 19.388}, "sites": [["Co", "3a", 0, 0, 0], ["Co", "6c", 0, 0, 0.2519], ["Ga", "6c", 0, 0, 0.127], ["Al", "6c", 0, 0, 0.3763]], "relaxed_in": "r²SCAN", "starting_structure": "a calculated one from the Alexandria database"}, "values": {"is_altermagnet": false, "largest_spin_moment_within_a_sphere_μB": 0.93}, "ground_state": {"method": "r²SCAN", "program": "dft", "energy_above_hull_meV_per_atom": 92, "magnetic_order": "antiferromagnetic"}, "notes_on_the_results": {"notes": ["In the calculated order, spins are opposed in 2/3 of the Co2–Co2 pairs at 3.92 Å and in 2/3 at 4.02 Å. An element's sites are numbered as they come in the structure. The real crystal's pattern can be another.", "It isn't an altermagnet, since a translation takes one spin's atoms to the other's, which makes the two spins' bands the same at every k-point. None of the orders that were searched is one.", "The remaining notes are on the crystal's structure and ground state.", "In its magnetic order, a distortion strains the crystal by up to 0.6% and shifts atoms by up to 0.03 Å, which is averaged out in the structure that is given."]}}